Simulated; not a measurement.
{"formula": "NbSe2", "space_group": "P-3m1", "property": "shifts of the vibrations at Γ with pressure", "method": {"name": "harmonic modes at Γ, from force constants by displacements in r²SCAN+rVV10, in cells with 2% less and more volume, with the shape and atoms relaxed", "program": "The DFT code, with our own scripts for the modes and their slopes", "known_error": "In our only test on a metal, Sb, the slope was nearly twice the measured one, while in 14 insulators without moments, half of 62 measured slopes, all under 10 cm⁻¹ per GPa, were met within 0.4."}, "notes": ["A Grüneisen parameter is −d ln ν/d ln V, and a slope is that times the frequency over the bulk modulus, both at zero pressure and 0 K.", "In our tests, two codes' Grüneisen parameters differed by up to 0.15 for lines above 170 cm⁻¹, and mostly by up to 0.4 for those from 90 to 150, and none under 90 was compared. For a line near 90 cm⁻¹ that pressure softens fast, they were −5.9 and −4.4.", "In our tests on 20 non-magnetic metals in r²SCAN, 1.5 times the k-points along each axis changed the highest line's Grüneisen parameter by 3% or less in 18, and by 10 and 14% in the other two.", "The k-points can move a metal's low modes far: in our tests a denser mesh raised one by half in one metal, and made a large imaginary one real in another.", "Wavevectors q are in the reciprocal axes of the conventional cell."], "caution": "Some of these results are doubtful; see the notes after them.", "structure": {"cell": {"a": 3.486, "c": 6.28}, "sites": [["Nb", "1a", 0, 0, 0], ["Se", "2d", "1/3", "2/3", 0.2626]], "relaxed_in": "r²SCAN+rVV10", "starting_structure": "a calculated one from the Materials Project"}, "values": {"highest_mode_slope_cm-1_per_GPa": 3.0, "highest_mode_gruneisen_parameter": 0.36, "least_gruneisen_parameter_of_modes_from_50_cm-1": 0.36, "modes": [{"frequency_cm-1": 152, "symmetry": "Eg", "allowed_in": "Raman", "gruneisen_parameter": 0.5, "slope_cm-1_per_GPa": 1.9, "kinetic_energy_and_motion": "Se 100%"}, {"frequency_cm-1": 167, "symmetry": "Eu", "allowed_in": "infrared", "gruneisen_parameter": 1.1, "slope_cm-1_per_GPa": 4.9, "kinetic_energy_and_motion": "Nb 63%, Se 37%; stretches Nb–Se"}, {"frequency_cm-1": 222, "symmetry": "A1g", "allowed_in": "Raman", "gruneisen_parameter": 0.63, "slope_cm-1_per_GPa": 3.8, "kinetic_energy_and_motion": "Se 100%"}, {"frequency_cm-1": 310, "symmetry": "A2u", "allowed_in": "infrared", "gruneisen_parameter": 0.36, "slope_cm-1_per_GPa": 3.0, "kinetic_energy_and_motion": "Nb 63%, Se 37%; stretches Nb–Se"}], "bulk_modulus_GPa": 37, "percent_change_of_axes_for_1_percent_of_volume": {"a": 0.16, "c": 0.69}}, "measured": ["Measured on NbSe2 (P63/mmc): bulk modulus 41 GPa."], "ground_state": {"method": "r²SCAN+rVV10", "program": "dft", "energy_above_hull_meV_per_atom": 47, "magnetic_order": "none"}, "notes_on_the_results": {"notes": ["If it's really a metal, free electrons largely hide the infrared lines.", "Its harmonic spectrum, by frozen waves, has a mode of 24i cm⁻¹ at q = (1/6, 1/6, 0), so the crystal may distort at 0 K, and all of this is for the undistorted structure.", "The remaining notes are on the crystal's structure and ground state.", "The crystal lies 47 meV per atom above another structure of this formula, a measured one (COD 1539310) in space group P6_3/mmc."]}, "run_times": {"this_property": ["r²SCAN+rVV10 relaxation in a fixed cell, 5 runs (3 atoms, 3,600 k-points): from 8 s (1 step) to 13 s (2 steps) on 16 vCPUs (AMD EPYC), summing to 50 s.", "r²SCAN+rVV10 finite-difference Γ-point phonons with their ground state, 3 runs (3 atoms, 3,600 k-points): 58 to 78 s each on 16 vCPUs (AMD EPYC), summing to 3.3 min.", "Together these used 67 vCPU-minutes."]}}